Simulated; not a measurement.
{"material": "amorphous B₃₇N₃₁C₂₇H₅ at 2.925 g/cm³", "nominal_atomic_percent": {"B": 37.0, "C": 27.0, "H": 5.0, "N": 31.0}, "how_its_cells_were_made": "Learned potentials (NEPs) cooled 6 melts of about 104 atoms (starting temperature 4000 K) at 8.8 to 560 K/ps, at the stated density. Of several coolings of each, the amorphous one of lowest energy was annealed by the learned potential PET-MAD. The amorphous ones were 5 from NEP89. VASP, in r²SCAN+rVV10 without spin, then relaxed each glass's atoms at 0 K. Springs hindered gas molecules from forming while it was hot. The density is an input. So fast a quench leaves far more dangling bonds than a real film has, and the composition may really crystallise or unmix.", "remarks": ["Some of these results are doubtful; see the notes after them."], "cell": "Number 3 of 5. One cell's values scatter about the glass's.", "atoms_in_the_cell": {"B": 38, "C": 28, "H": 6, "N": 32}, "structure": {"method": "A learned potential's quench, last relaxed in r²SCAN+rVV10 by our DFT code.", "cubic_cell_side_angstrom": 8.802, "positions_angstrom": {"B": [[6.6, 5.44, 8.43], [4.45, 2.54, 6.48], [3.74, 5.62, 0.5], [4.89, 3.82, 8.63], [4.72, 1.39, 8.79], [1.1, 6.59, 1.49], [8.52, 5.25, 2.26], [2.98, 1.93, 2.02], [7.64, 7.48, 2.75], [0.08, 5.76, 5.94], [5.93, 5.63, 2.0], [2.06, 4.34, 1.92], [3.14, 6.9, 5.29], [3.65, 5.59, 7.36], [1.44, 1.54, 6.45], [0.55, 8.06, 8.53], [5.55, 7.2, 4.0], [3.07, 6.69, 2.76], [7.03, 2.85, 7.33], [0.61, 3.85, 4.03], [5.67, 7.91, 1.22], [0.99, 6.82, 4.06], [7.08, 5.23, 4.21], [5.37, 3.28, 4.4], [5.85, 4.67, 6.23], [7.72, 0.3, 7.2], [0.16, 4.64, 8.6], [7.7, 7.77, 5.12], [3.09, 3.19, 4.16], [0.51, 2.88, 1.54], [2.24, 3.42, 8.18], [7.2, 3.26, 2.74], [6.07, 0.39, 5.4], [1.06, 8.25, 6.15], [2.86, 7.94, 8.12], [4.92, 0.33, 3.18], [6.97, 0.64, 0.22], [4.92, 7.85, 7.85]], "C": [[7.63, 0.3, 2.75], [1.44, 3.97, 6.96], [8.7, 0.74, 3.62], [2.37, 1.23, 0.68], [6.05, 7.22, 6.97], [2.27, 0.43, 5.36], [0.84, 5.21, 7.14], [3.27, 8.18, 2.11], [2.4, 1.84, 7.99], [3.86, 1.43, 7.48], [6.92, 1.71, 5.06], [8.16, 0.57, 4.92], [6.27, 1.11, 2.81], [4.66, 7.75, 2.19], [8.54, 3.33, 5.28], [1.11, 3.04, 5.9], [3.4, 0.71, 2.98], [6.42, 2.32, 3.7], [1.4, 1.67, 1.84], [7.24, 1.22, 1.64], [7.54, 6.6, 0.36], [6.34, 5.89, 6.94], [3.33, 8.38, 5.85], [1.14, 1.01, 3.15], [2.28, 0.7, 3.94], [2.59, 8.54, 0.8], [3.21, 3.43, 2.58], [3.87, 8.77, 7.08]], "H": [[1.45, 5.92, 7.67], [0.76, 8.63, 1.67], [7.36, 3.54, 0.4], [3.12, 4.89, 5.48], [5.34, 2.63, 1.54], [4.2, 3.84, 2.36]], "N": [[5.48, 0.04, 0.15], [3.44, 5.72, 5.98], [8.74, 5.82, 0.76], [1.21, 8.0, 1.01], [6.79, 6.96, 1.54], [7.25, 1.48, 7.87], [7.92, 8.1, 8.52], [1.47, 7.89, 7.52], [7.11, 4.79, 2.71], [4.17, 2.79, 5.08], [0.3, 7.13, 5.37], [2.51, 5.81, 1.62], [0.08, 0.6, 6.23], [7.46, 2.72, 5.88], [3.82, 6.73, 8.27], [8.4, 4.83, 4.95], [5.35, 5.14, 0.69], [6.78, 8.18, 6.28], [4.8, 6.43, 2.96], [5.47, 3.48, 7.12], [5.1, 2.59, 0.57], [2.37, 6.67, 4.06], [6.98, 6.87, 4.11], [0.68, 4.18, 2.61], [7.53, 4.1, 8.32], [3.48, 4.45, 8.31], [1.23, 3.77, 0.48], [7.82, 2.57, 1.68], [0.22, 6.65, 2.81], [5.18, 8.49, 4.52], [1.84, 3.53, 4.72], [5.86, 4.57, 4.8]]}}, "density": {"method": "It's an input.", "g_per_cm3": 2.93}, "pressure": {"method": "The static pressure at that density, in r²SCAN+rVV10 by our DFT code.", "known_error": "It was within 1.5 GPa of VASP's in 19 films. It depends on the quench, and isn't a prediction of a deposited film's stress.", "gpa": 9.6}, "thermal_conductivity": {"method": "Calculated by the harmonic theory of Allen and Feldman, in r²SCAN+rVV10 without spin, by our plane-wave PAW DFT code. That relaxed the cell's atoms again at its volume, to 0.003 eV/Å, and found its force constants by perturbation theory, at 500 eV and the k-point (¼, ¼, ¼). They were interpolated to 4×4×4 wavevectors, with the long-ranged forces of the Born charges. A mode's diffusivity sums its couplings to the others by the heat flux, and we gave that sum's delta function a Gaussian's standard deviation of 2.5 meV, which is four spacings of the lower half of the modes. The modes have Bose–Einstein statistics, and the structure is frozen at every temperature. Anharmonicity, the long free paths of sound waves, any electrons' heat and a film's interfaces are left out.", "known_error": "It failed its check, and can read far too low. For 17 films of silicon nitride, silicon and carbon at room temperature, it gave a median 0.7 of the measured value, and 0.4 to 1.0 for eight in ten. It told them apart no better than one constant does. Hydrogenated silicon came out at a third of the measured value, and a bulk diamond-like carbon at under a tenth. Three carbon films read 0.8 to 1.5 at room temperature, and 0.4 to 0.9 at 100 K.", "cautions": ["Some of these results are doubtful; see the notes after them."], "at_300_k_w_per_m_k": 2.01, "along_x_y_and_z_at_300_k_w_per_m_k": [1.95, 2.03, 2.06], "by_temperature_w_per_m_k": {"100 K": 0.494, "150 K": 0.918, "200 K": 1.33, "250 K": 1.7, "300 K": 2.01, "400 K": 2.47, "500 K": 2.77, "600 K": 2.96}, "notes_on_the_results": {"cautions": ["In this cell, halving or doubling the Gaussian changes the value at 300 K by 15%.", "In this cell, halving or doubling the Gaussian changes the value at 100 K by 43%."]}}, "dielectric_response": {"method": "Perturbation theory in r²SCAN+rVV10 by our DFT code, on a shifted 2×2×2 mesh, with the ions' part from the harmonic modes at Γ. One soft mode can dominate that part in a cell.", "known_error": "These weren't checked against measurements, and defect levels in a quenched cell's gap can inflate them. In 16 cells the electronic constant was a median 7% above that of a method in VASP, and the static one 11%.", "electronic_dielectric_constant": 6.64, "static_dielectric_constant": 11.4, "mean_born_charges_e": {"B": 1.97, "C": -0.33, "H": 0.43, "N": -2.13}}, "notes_on_the_results": {"remarks": ["1 of the 6 melts ended with crystallites or stacked layers, and is left out."]}, "run_times": ["r²SCAN+rVV10 relaxation, perturbation theory with a field and Allen–Feldman sums in our DFT code (104 atoms): 239 s on 16 vCPUs (AMD EPYC)."]}